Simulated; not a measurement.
{"formula": "Ni13Cu3", "space_group": "Amm2", "property": "relaxed structure and formation energy", "method": {"name": "r²SCAN", "program": "dft", "known_error": "On magnetic metals in our tests, it missed measured formation enthalpies by 0.08 eV per atom and volumes by 2% on average. Its competing phases and elements may have used any of our builds. Put on one zero, their energies agreed within 0.13 meV per atom in nine of ten, but about one magnetic run in fifty ended in another state."}, "notes": ["A learned potential took the relaxation's first steps, and DFT finished it. No distortion of lower symmetry was looked for, except any that an order of spins or orbitals brings, so the crystal may be unstable against one.", "The hull is built from a list of measured and predicted phases of these elements, in the same method. Most of those were relaxed by a learned potential and then loosely by DFT, which in a few left the potential's cell as it was.", "In our tests the cohesive energies of 22 transition metals missed by 0.4 eV per atom on average, and a compound carries its elements' errors in proportion.", "The states at the Fermi level are averaged over about 0.1 eV.", "A label such as Ni1 counts that element's sites, in the structure's order.", "The formation energy is relative to ferromagnetic fcc Ni and fcc Cu.", "Our list of phases has no other structure of this formula, so none was compared.", "r²SCAN can give a metal moments that are too large, or that the real one lacks, and can choose the wrong order."], "structure": {"cell": {"a": 6.967, "b": 6.985, "c": 7.009}, "sites": [["Ni", "2a", 0, 0, 0], ["Ni", "2a", 0, 0, 0.4954], ["Ni", "2b", 0.5, 0, 0.0017], ["Ni", "4c", 0.2493, 0, 0.2482], ["Ni", "4d", 0, 0.2475, 0.2484], ["Ni", "4e", 0.5, 0.2461, 0.2498], ["Ni", "8f", 0.2481, 0.2481, 0.9985], ["Cu", "2b", 0.5, 0, 0.5005], ["Cu", "4c", 0.2497, 0, 0.7483]], "relaxed_in": "r²SCAN", "before_relaxation": {"source": "a calculated one from the Alexandria database", "space_group": "Amm2", "cell": {"a": 7.031, "b": 7.085, "c": 7.098}, "sites": [["Ni", "2a", 0, 0, 0], ["Ni", "2a", 0, 0, 0.4959], ["Ni", "2b", 0.5, 0, 0.0012], ["Ni", "4c", 0.2489, 0, 0.2481], ["Ni", "4d", 0, 0.2475, 0.2485], ["Ni", "4e", 0.5, 0.2462, 0.2495], ["Ni", "8f", 0.2482, 0.2481, 0.9984], ["Cu", "2b", 0.5, 0, 0.4997], ["Cu", "4c", 0.2497, 0, 0.7483]]}}, "values": {"formation_energy_eV_per_atom": 0.039, "energy_above_hull_meV_per_atom": 39, "cohesive_energy_eV_per_atom": 4.47, "band_gap_eV": 0.0, "states_at_fermi_level_per_eV_per_atom": 1.2, "unenhanced_sommerfeld_coefficient_mJ_per_K2_per_mol_of_atoms": 2.84, "density_g_per_cm3": 9.28, "volume_Å3_per_atom": 10.66, "magnetic_order": "ferromagnetic", "kind_of_order_is_decided_in_this_method": true, "net_moment_μB_per_formula_unit": 8.78, "dimensions_of_bonding": 3, "is_polar": true, "nearest_neighbours_Å": {"Ni–Ni": 2.45, "Cu–Cu": 2.46, "Ni–Cu": 2.46}, "neighbours": {"Ni1, Ni2, Ni3 and Ni5": "10 Ni at 2.45 to 2.50 Å and 2 Cu at 2.48 to 2.49 Å [cuboctahedron]", "Ni4": "11 Ni (5 at 2.45, 4 at 2.46 and 2 at 2.48 Å) and 1 Cu at 2.49 Å [cuboctahedron]", "Ni6": "8 Ni at 2.45 to 2.50 Å and 4 Cu (1 at 2.46 and 3 at 2.49 Å) [cuboctahedron]", "Ni7": "9 Ni at 2.45 to 2.49 Å and 3 Cu (1 at 2.47, 1 at 2.48 and 1 at 2.49 Å) [cuboctahedron]", "Cu1": "10 Ni (2 at 2.46 and 8 at 2.49 Å) and 2 Cu at 2.46 Å [cuboctahedron]", "Cu2": "1 Cu at 2.46 Å and 11 Ni (2 at 2.47, 6 at 2.48 and 3 at 2.49 Å) [cuboctahedron]"}, "lowest_mixture_of_other_formulas": [{"formula": "Ni", "share_of_atoms": 0.812}, {"formula": "Cu", "share_of_atoms": 0.188}], "energy_above_that_mixture_meV_per_atom": 39}, "notes_on_the_results": {"notes": ["The relaxed crystal is itself among the listed phases, one from Alexandria."]}, "run_times": {"relaxation_and_ground_state": ["The learned potential PET-OMat, first guess at the structure, which DFT may not use (16 atoms): 9 s on 4 vCPUs (Intel Xeon).", "r²SCAN single point, 2 runs (16 atoms): 47 s (256 k-points, light settings) and 1.9 min (72 k-points, spin-polarised) on 4 vCPUs (Intel Xeon).", "r²SCAN single point, 14 runs (16 atoms): from 14 s to 51 s (both of those: 256 k-points, spin-polarised, light settings) on 16 vCPUs, summing to 6.8 min.", "r²SCAN relaxation, 2 runs (16 atoms, 216 k-points, 5 steps): 17 s and 1.8 min (spin-polarised) on 16 vCPUs.", "r²SCAN single point with band energies (16 atoms, 500 k-points, bands at 215 k-points, spin-polarised): 62 s on 16 vCPUs (AMD EPYC).", "Together these used 2.8 vCPU-hours."]}}